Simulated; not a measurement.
{"formula": "V0.5Ti0.5O2", "space_group": "Pmma", "property": "random alloy", "of": {"alloy": "V1-xTixO2", "x": 0.5}, "method": {"name": "r²SCAN+U (U = 1.4 eV on Ti and 1 eV on V) on a special quasirandom cell of 48 atoms, at 0 K and without the entropy of mixing; the gap is HSE06's without spin–orbit coupling, from that cell's highest filled level to its lowest empty one", "program": "The DFT code, and icet 4.0 for the arrangement", "known_error": "In our tests on seven magnetic oxides of Ti or V, HSE06's gap was 0.9 to 2.2 eV wider than the measured one."}, "notes": ["The gap is that of one small arrangement, whose outermost levels may lie on a few atoms, so it can differ in a larger cell.", "HSE06 can hold up the moments of an open d shell, and open a false gap in a compound that is really a metal, or make a real gap far too wide.", "r²SCAN+U can choose the wrong magnetic order for an end member, or give one to a crystal that really has none.", "The distances are means over each shared site's 6 nearest atoms in the structure that is given, and leave out any bond that the cell has formed since.", "V is spread evenly over 2 kinds of site, though real atoms may prefer one.", "The formation energy is relative to Ti's fitted energy, V's fitted energy and O₂'s fitted energy.", "The TiO₂ on the hull lies 8 meV per atom below its usual form, which is in space group P4_2/mnm (COD 9001681)."], "caution": "Some of these results are doubtful; see the notes after them.", "values": {"band_gap_eV": 2.03, "mixing_energy_meV_per_atom": 11.4, "interaction_parameter_eV_per_shared_site": 0.137, "formation_energy_eV_per_atom": -2.864, "net_spin_moment_μB_per_atom": 0.17, "mean_sizes_of_spin_moments_in_atomic_spheres_μB": {"V": 0.8}, "density_g_per_cm3": 4.43, "volume_Å3_per_atom": 10.17, "volume_above_vegards_law_percent": 0.1, "mean_lengths_of_the_given_structures_bonds_Å": {"V–O": 1.94, "Ti–O": 1.96}}, "structure": {"cell": {"a": 6.417, "b": 2.971, "c": 6.399}, "sites": [[{"V": 0.5, "Ti": 0.5}, "2e", 0.25, 0, 0.2393], [{"V": 0.5, "Ti": 0.5}, "2f", 0.25, 0.5, 0.7409], ["O", "2e", 0.25, 0, 0.5495], ["O", "2e", 0.25, 0, 0.9474], ["O", "4j", 0.0509, 0.5, 0.2492]], "relaxed_in": "r²SCAN+U", "starting_structure": "one between the relaxed VO2 and TiO2, both begun in the structure of VO2, which is a calculated one from the Materials Project"}, "ground_state": {"method": "r²SCAN+U", "program": "dft", "energy_above_hull_meV_per_atom": 17}, "notes_on_the_results": {"notes": ["The cell didn't keep the structure that is given, since the atoms of one kind of site moved 0.16 Å together, so its values are those of a distorted form.", "By a learned potential, TiO2 would distort in this structure and gain 1 meV per atom. Its energy and volume leave that out, while the alloy's cell was free to distort, so the mixing energy may be too low, and the departure from Vegard's law may be the distortion's.", "Among measured and predicted phases the hull is of TiO2 (I4_1/amd) and VO2 (Pbca), and lies 6 meV per atom below the end members in this structure, from which the mixing energy is taken.", "The cell's spins were started in the ferromagnetic order that was found for VO2, with its ions' orbitals filled as in the end members. No other start was tried, so a lower state may exist, and a real alloy's spins may be disordered. The mixing energy is taken from each end member's own lowest state, which for TiO2 has no moments.", "A U can give moments to a compound with one d electron that really has none, as it does the metal SrVO₃, and VO₂, whose ions really pair. An end member here has similarly small moments, so the alloy's values may share that doubt.", "The structure is the supercell's average, in VO2's symmetry, and the atoms lie up to 0.19 Å from its sites. A learned potential took the relaxation's first steps, and DFT finished it.", "Another structure of this formula, one from Alexandria in space group C2/m, lies 15 meV per atom below the crystal. That structure has a formation energy of −2.878 eV per atom and 11.7 Å³ per atom, and is listed with 12 atoms in its primitive cell. On its own mesh of k-points, that structure's gap is 1.2 eV in r²SCAN+U (a full calculation may find another magnetic order, and a gap that differs by about 1 eV)."]}, "run_times": {"this_property": ["r²SCAN+U single point, 29 runs: from 2 s (6 atoms, 300 k-points, light settings) to 67 s (24 atoms, 100 k-points, spin-polarised, light settings) on 4 vCPUs, summing to 11 min.", "r²SCAN+U single point, 8 runs (spin-polarised): from 7 s (24 atoms, 80 k-points, light settings) to 5.2 min (48 atoms, 84 k-points) on 16 vCPUs (AMD EPYC), summing to 7.1 min.", "r²SCAN+U search for the lowest filling of the orbitals, 2 runs (spin-polarised, light settings): 24 s (24 atoms, 18 k-points) and 33 s (6 atoms, 54 k-points) on 4 vCPUs (AMD EPYC).", "r²SCAN+U relaxation, 4 runs: from 16 s (6 atoms, 648 k-points, 6 steps) to 89 s (24 atoms, 30 k-points, 6 steps) on 4 vCPUs (AMD EPYC), summing to 2.5 min.", "r²SCAN+U relaxation, 6 runs: from 13 s (24 atoms, 36 k-points, 5 steps) to 6.5 min (48 atoms, 50 k-points, spin-polarised, 3 steps) on 16 vCPUs (AMD EPYC), summing to 12 min.", "r²SCAN+U single point with band energies, 5 runs (spin-polarised): from 15 s (12 atoms, 330 k-points, bands at 197 k-points) to 11 min (48 atoms, 84 k-points, bands at 177 k-points) on 16 vCPUs (AMD EPYC), summing to 25 min.", "r²SCAN+U single point with band energies, 3 runs: from 6 s (6 atoms, 576 k-points, bands at 13 k-points) to 56 s (12 atoms, 330 k-points, bands at 7 k-points, spin-polarised) on 4 vCPUs (AMD EPYC), summing to 71 s.", "The learned potential PET-MAD, first guess at the structure, which DFT may not use (24 atoms): 10 s on 4 vCPUs (Intel Xeon).", "The learned potential PET-OMat, relaxations of the shaken end members, with the choice of their supercell (48 atoms): 24 s on 4 vCPUs (Intel Xeon).", "icet and the learned potential PET-OMat, search for a special quasirandom structure, and its relaxation to start DFT from (48 atoms): 21 s on 4 vCPUs (Intel Xeon).", "r²SCAN+U relaxation, unconverged, 3 runs (48 atoms, 50 k-points, spin-polarised, 6 steps): 9.5 to 14 min each on 16 vCPUs (AMD EPYC), summing to 35 min.", "HSE06 single point with band energies (48 atoms, 16 k-points, bands at 4 k-points, spin-polarised): 17 min on 32 vCPUs (AMD EPYC).", "Together these used 31 vCPU-hours.", "Its runs, timed or not, include those on its pure end members."]}}